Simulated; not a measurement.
{"formula": "Sr2CaGeO", "space_group": "P4/mmm", "property": "plasma frequency and Fermi velocity", "method": {"name": "r²SCAN", "program": "The DFT code and BoltzTraP2 26.3.1", "known_error": "In our tests on 28 metals, its plasma frequencies missed the measured ones by 13% in the median and were mostly too high, most of all in the magnets Fe and FeSn, at 1.7 and 2.6 times the measured."}, "caution": "Some of these results are doubtful; see the notes after them.", "values": {"plasma_frequency_eV": null, "rms_fermi_velocity_1e5_m_per_s": null, "resistivity_times_mean_free_path_1e-16_ohm_m2": null}, "structure": {"cell": {"a": 5.016, "c": 4.789}, "sites": [["Sr", "2e", 0, 0.5, 0.5], ["Ca", "1a", 0, 0, 0], ["Ge", "1c", 0.5, 0.5, 0], ["O", "1b", 0, 0, 0.5]], "relaxed_in": "r²SCAN", "starting_structure": "a calculated one from the Alexandria database"}, "ground_state": {"method": "r²SCAN", "program": "dft", "energy_above_hull_meV_per_atom": 65, "magnetic_order": "none"}, "notes_on_the_results": {"notes": ["BoltzTraP2 interpolated the bands from 14586 irreducible k-points. The sums over the Fermi surface are at 300 K, without spin–orbit coupling. The plasma frequency is Drude's, unscreened. All electrons are taken to have one mean free path λ, which isn't calculated. Correlations that make electrons heavier are left out. The figures below failed a check, so they are only a guide, and aren't given as values.", "The plasma frequency is 0.28 eV in the ab plane and 0.48 along c, with a root mean square of 0.36. The root-mean-square velocity is 4.45 × 10⁵ m/s. On their own k-mesh, these sums have 0.006 states per eV and atom at the Fermi level.", "The resistivity times λ is 2500 × 10⁻¹⁶ Ω m² in the ab plane and 1200 along c, with a harmonic mean of 1800. A product of over 999 isn't given as a value, since it is only rough, and the k-mesh's noise can make it far too low.", "With under 0.02 states per eV and atom at the Fermi level the sums are unsure, since the k-meshes may miss or misjudge such small pockets of carriers.", "These figures aren't quite converged: between the two densest k-meshes that were used, the lowest, the middle and the highest plasma frequency differ by 0.01, 0.01 and 0.02 eV, and their root mean square by 3%.", "The remaining notes are on the crystal's structure and ground state.", "The ground state's bands, in r²SCAN, touch or overlap only slightly, and that functional can close a real gap."]}, "run_times": {"this_property": ["r²SCAN single point with band energies, 8 runs (5 atoms, 180 k-points): from 7 s (bands at 70 k-points) to 12 s (bands at 320 k-points) on 4 vCPUs (AMD EPYC), summing to 79 s.", "r²SCAN single point with band energies, 9 runs (5 atoms, 180 k-points): from 6 s (bands at 392 k-points) to 26 s (bands at 3,647 k-points) on 16 vCPUs (AMD EPYC), summing to 2.6 min.", "BoltzTraP2, band interpolation and Boltzmann transport, 5 runs (5 atoms, 5 bands): from 3 s (70 irreducible k-points) to 49 s (2,653 irreducible k-points) on 4 vCPUs (Intel Xeon), summing to 67 s.", "BoltzTraP2, band interpolation and Boltzmann transport, 2 runs (5 atoms, 5 bands): 4.0 min (7,049 irreducible k-points) and 22 min (14,586 irreducible k-points) on 32 vCPUs.", "Together these used 14 vCPU-hours."]}}